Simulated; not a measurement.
{"formula": "LaMg9Ni3", "space_group": "C2/m", "property": "electric field gradients and quadrupole couplings", "method": {"name": "r²SCAN", "program": "our DFT code", "known_error": "In our tests on 74 crystals, 83 quadrupole couplings of various elements lay typically 10% from the measured ones, and within 25% four times in five, though small ones can be far off."}, "notes": ["The gradients are for atoms at rest. Vzz is the tensor's principal value of largest size. A coupling is the size of eQVzz/h, for the isotope's tabulated quadrupole moment Q (Stone, IAEA, INDC(NDS)-0833, 2021). A site's number counts its element's sites in the structure's order."], "caution": "Some of these results are doubtful; see the notes after them.", "structure": {"cell": {"a": 5.416, "b": 14.004, "c": 7.101, "beta": 110.56}, "sites": [["La", "2a", 0, 0, 0], ["Mg", "2c", 0, 0, 0.5], ["Mg", "8j", 0.0881, 0.3855, 0.2145], ["Mg", "8j", 0.1544, 0.1806, 0.3234], ["Ni", "2d", 0, 0.5, 0.5], ["Ni", "4e", 0.25, 0.25, 0]], "relaxed_in": "r²SCAN", "starting_structure": "a calculated one from the Alexandria database"}, "values": {"sites": {"La": {"Vzz_1e21_V_per_m2": 6.98, "asymmetry": 0.03, "Vzz_axis": "at 83° to its shortest bond (to Mg)", "isotope": "139La", "quadrupole_coupling_size_MHz": 34.8, "highest_NQR_line_MHz": 7.45}, "Mg1": {"Vzz_1e21_V_per_m2": -1.18, "asymmetry": 0.76, "isotope": "25Mg", "quadrupole_coupling_size_MHz": 5.67, "highest_NQR_line_MHz": 1.56}, "Mg2": {"Vzz_1e21_V_per_m2": -1.37, "asymmetry": 0.72, "isotope": "25Mg", "quadrupole_coupling_size_MHz": 6.61, "highest_NQR_line_MHz": 1.83}, "Mg3": {"Vzz_1e21_V_per_m2": -0.98, "asymmetry": 0.77, "isotope": "25Mg", "quadrupole_coupling_size_MHz": 4.7, "highest_NQR_line_MHz": 1.29}, "Ni1": {"Vzz_1e21_V_per_m2": -1.16, "asymmetry": 0.56, "isotope": "61Ni", "quadrupole_coupling_size_MHz": 4.55, "highest_NQR_line_MHz": 2.39}, "Ni2": {"Vzz_1e21_V_per_m2": -3.04, "asymmetry": 0.58, "isotope": "61Ni", "quadrupole_coupling_size_MHz": 11.9, "highest_NQR_line_MHz": 6.29}}}, "ground_state": {"method": "r²SCAN", "program": "our DFT code", "energy_above_hull_meV_per_atom": 63, "magnetic_order": "none"}, "notes_on_the_results": {"notes": ["The gradient at Ni1 and Ni2 is less sure than the known error says. In our repeats of gradients over 0.3 × 10²¹ V/m² that passed our other checks, our DFT code's and VASP's sizes differed by over a quarter at 17 of 48 sites of Ni and 12 of 44 of Ir, against 4% of all others.", "At Mg1, Mg2, Mg3, Ni1 and Ni2, a coarser mesh of k-points may change the gradient by up to a quarter, or by 0.04 × 10²¹ V/m² where it is small."]}, "run_times": {"this_property": ["Our DFT code, r²SCAN single point with electric field gradients, 2 runs (13 atoms): 17 s (375 k-points) and 35 s (756 k-points) on 16 vCPUs."]}}